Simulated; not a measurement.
{"formula": "ScCoGa3", "space_group": "Pm-3m", "property": "plasma frequency and Fermi velocity", "method": {"name": "r²SCAN", "program": "The DFT code and BoltzTraP2 26.3.1", "known_error": "In our tests on 28 metals, its plasma frequencies missed the measured ones by 13% in the median and were mostly too high, most of all in the magnets Fe and FeSn, at 1.7 and 2.6 times the measured."}, "notes": ["BoltzTraP2 interpolated the bands from 1452 irreducible k-points. The sums over the Fermi surface are at 300 K, without spin–orbit coupling. The plasma frequency is Drude's, unscreened. All electrons are taken to have one mean free path λ, which isn't calculated. Correlations that make electrons heavier are left out.", "These are the figures of the magnetic order that is given, and can change much with that order.", "The remaining notes are on the crystal's structure and ground state.", "r²SCAN puts the magnetic metals Cr, Fe and Co too low in energy beside many of their compounds, so one that has been made can seem unstable, most of all where that element is among its competing phases."], "caution": "The crystal's structure or ground state is in some doubt; see the notes after the results.", "structure": {"cell": {"a": 6.088}, "sites": [["Sc", "3c", 0, 0.5, 0.5], ["Co", "3d", 0.5, 0, 0], ["Ga", "1b", 0.5, 0.5, 0.5], ["Ga", "8g", 0.2149, 0.2149, 0.2149]], "relaxed_in": "r²SCAN", "starting_structure": "a calculated one, made by putting other elements into a structure from the Materials Project or the Crystallography Open Database and relaxing it with the learned potential PET-OMat"}, "values": {"plasma_frequency_eV": 2.54, "rms_fermi_velocity_1e5_m_per_s": 3.17, "resistivity_times_mean_free_path_1e-16_ohm_m2": 27.0, "spin_polarisation_of_current_percent": -29}, "ground_state": {"method": "r²SCAN", "program": "dft", "energy_above_hull_meV_per_atom": 19, "magnetic_order": "ferrimagnetic"}, "notes_on_the_results": {"notes": ["The mean plasma frequency is 1.51 eV for the majority spin and 2.04 eV for the minority spin, which add in squares. In these sums the two spins have 0.18 and 0.19 states per eV and atom, with root-mean-square velocities of 2.73 and 3.53 × 10⁵ m/s. With one relaxation time, the current's spin polarisation is 29%, in favour of the minority spin.", "The remaining notes are on the crystal's structure and ground state.", "DFT often gives a metal weak moments that the real one lacks, so this one's may not be real.", "In its magnetic order, a distortion strains the crystal by up to 0.4%, which is averaged out in the structure that is given."]}, "run_times": {"this_property": ["r²SCAN single point with band energies, 10 runs (15 atoms, 392 k-points, spin-polarised): from 27 s (bands at 100 k-points) to 96 s (bands at 320 k-points) on 16 vCPUs, summing to 9.8 min.", "BoltzTraP2, band interpolation and Boltzmann transport, 5 runs (15 atoms): from 3 s (12 bands, 100 irreducible k-points) to 16 s (12 bands, 1,452 irreducible k-points) on 4 vCPUs (AMD EPYC), summing to 33 s.", "Together these used 2.7 vCPU-hours."]}}